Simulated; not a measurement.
{"formula": "Pd2Cu", "space_group": "I4/mmm", "property": "optical response and colour of a metal", "method": {"name": "r²SCAN", "program": "dft", "known_error": "In our tests on 21 metals, its reflectance near 633 nm missed the measured one by 4 percentage points in the median, but by 19 to 28 in copper, TiN and AuAl₂, and in an earlier test by 38 in VN."}, "notes": ["The spectrum is that of independent particles, without local fields or spin–orbit coupling. The free electrons' damping isn't calculated, but taken as 0.1 eV. The transitions between bands are smeared by 0.1 eV, and their lifetimes, which would smooth peaks and dips, are left out.", "A reflectance is a flat surface's at normal incidence, and the colour is that of its mirror reflection in daylight. They and ε are means over polarisations. The film is free-standing and has that mean ε, and the sunlight is AM1.5G. The sphere is far smaller than the wavelength, and a value for a range is a mean over photon energy.", "r²SCAN puts the filled d bands of Cu too high, so any transitions from them begin too low, in a true metal by some tenths of an eV.", "The lowest plasmon is taken as the first energy at which ε₁ rises through zero with an ε₂ under 2, or under 5 if that zero is sharp."], "structure": {"cell": {"a": 2.733, "c": 11.094}, "sites": [["Pd", "4e", 0, 0, 0.3411], ["Cu", "2a", 0, 0, 0]], "relaxed_in": "r²SCAN", "starting_structure": "a calculated one from the Alexandria database"}, "values": {"unscreened_plasma_energy_of_free_electrons_eV": 6.35, "least_unscreened_plasma_energy_over_polarisations_eV": 5.85, "polarisation_of_plasmon_and_onset": "across c", "lowest_plasmon_eV": null, "interband_onset_eV": null, "reflectance_percent": {"450 nm": 58, "550 nm": 66, "633 nm": 68, "650 nm": 68}, "permittivity_at_633_nm": {"ε1": -12, "ε2": 17}, "interband_ε2": {"0.5 eV": 54, "0.75 eV": 50, "1 eV": 40, "1.25 eV": 28, "1.5 eV": 24, "2 eV": 16, "3 eV": 9.6, "5 eV": 6.1}, "plasmonic_quality_−ε1/ε2_at_633_nm": 0.7, "colour_CIELAB": {"L*": 85, "a*": -1, "b*": 6, "C*": 6}, "sunlight_absorbed_by_an_opaque_piece_percent": 30, "daylight_through_a_10_nm_film_percent": 27, "width_of_hyperbolic_range_eV": 0.0, "absorption_of_a_small_sphere_in_water_um2_per_um3": {"400 to 700 nm": 19, "700 to 1350 nm": 3.8}, "mean_interband_ε2_from_800_to_2500_nm": 39}, "ground_state": {"method": "r²SCAN", "program": "dft", "energy_above_hull_meV_per_atom": 0, "magnetic_order": "none"}, "notes_on_the_results": {"notes": ["The free electrons' plasma energy is 6.35 eV (6.6 across c and 5.8 along c). The plasmon is given for light polarised across c, where the crystal conducts best. That polarisation's ε₁ first rises through zero at 7.55 eV, but with an ε₂ of 2.1 that is too damped to count as a plasmon. With such a loss a zero counts only if its width is under a fifth of its energy, and this one's width is 4.22 eV. That polarisation has no plasmon up to 24 eV. By axis, the lowest plasmons are: none under 8 eV (a zero at 7.55 eV is too damped) across c and 7.61 eV along c.", "For light polarised across c, the ε₂ of the transitions between bands is already over 1 at 0.3 eV, the lowest energy that is looked at, so no onset is given.", "At 633 nm, depending on the polarisation, it reflects 69% across c and 66% along c, a contrast of 3 points.", "The absorption of a small sphere of it in water has no strong, clear peak between 0.5 and 5 eV, but rises to 82 μm² per μm³ by 5 eV. The sphere's plasmon needs ε₁ near −3.5 and a small ε₂."]}, "run_times": {"this_property": ["r²SCAN single point with independent-particle optics (3 atoms, 1,600 k-points, 24 empty bands): 3.2 min on 4 vCPUs (Intel Xeon)."]}}